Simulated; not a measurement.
{"formula": "Ba2Ir2Al3", "space_group": "C2/m", "property": "orbital make-up of the electronic states", "method": {"name": "r²SCAN, with Löwdin's projections of the states", "program": "our DFT code", "known_error": "In our tests on 61 crystals, our DFT code and VASP agreed within 0.05 eV on a centre and 1 point on a share nine times in ten, but another choice of orbitals often changes a share by 10 to 60% of itself, and typically moves a centre by 0.1 eV, or by 0.3 for an early metal's d and 0.7 for a metal's p."}, "notes": ["Our DFT code projects the states on free atoms' orbitals, made orthogonal by Löwdin's method, and our own script averages over energy, so counts and shares are approximate.", "A shell's centre is the mean energy of the middle 80% of its filled states, over all its element's atoms, and its marks are the means around their 10% and 90% points. Its count includes its share of the bonds, so a formally empty shell has one too.", "Energies are from the Fermi level, and states are counted down to −12 eV, or −17 for Ba 5p and Al 3p. A shell may have gaps between its marks, so its centre is a mean and needn't be a level. Weight in a distant band can pull a mark far out, and the centre too.", "Densities of states are of both spins, and are converged to about 5%, except beside narrow peaks and in dips. Those at the Fermi level are averaged over about 0.1 eV, so beside a steep edge they take in its tail.", "The rest of the states lies in shells that aren't named, such as most elements' outer s, or in no orbital, as between the atoms. Most metals' empty p shells aren't projected on, so their neighbours' counts and shares take in part of that weight.", "The empty d shell of Ba is projected on for the shares, and not for the counts.", "The d shell of Ba is wide enough to take in part of the neighbours' states, so its weight at the Fermi level can be too high.", "These states are calculated without spin–orbit coupling, which would split Ba 5p and Ir 5d."], "values": {"filled_shells": {"Ba 5p": {"electrons_per_atom": 5.9, "centre_eV": -13.83, "lower_mark_eV": -14.4, "upper_mark_eV": -13.1}, "Ir 5d": {"electrons_per_atom": 8.4, "centre_eV": -2.57, "lower_mark_eV": -4.4, "upper_mark_eV": -1.3}, "Al 3p": {"electrons_per_atom": 2.4, "centre_eV": -3.08, "lower_mark_eV": -7.5, "upper_mark_eV": -0.5}}, "states_at_the_fermi_level_per_eV_per_atom": 0.46, "mean_states_per_eV_per_atom_in_ranges_from_the_fermi_level": {"−1.5 to 0 eV": 0.52, "−0.3 to 0 eV": 0.5, "0 to 0.3 eV": 0.51, "0 to 1.5 eV": 0.57}, "shares_at_the_fermi_level_percent": {"Al 3p": 35, "Ba 5d": 31, "Ir 5d": 21, "the rest": 14}, "states_at_the_fermi_level_per_eV_per_atom_of_its_element": {"Ba 5d": 0.51, "Ir 5d": 0.33, "Al 3p": 0.37}}, "structure": {"cell": {"a": 11.958, "b": 4.142, "c": 7.897, "beta": 123.09}, "sites": [["Ba", "4i", 0.3604, 0, 0.2403], ["Ir", "4i", 0.3845, 0, 0.7866], ["Al", "2a", 0, 0, 0], ["Al", "4i", 0.1647, 0, 0.4306]], "relaxed_in": "r²SCAN", "starting_structure": "a calculated one from the Alexandria database"}, "ground_state": {"method": "r²SCAN", "program": "our DFT code", "energy_above_hull_meV_per_atom": 66, "magnetic_order": "none"}, "notes_on_the_results": {"notes": ["Within 1.5 eV of the Fermi level the density of states, per eV and atom and averaged over about 0.1 eV, is highest (0.77) at +1.05 eV. Within 1.5 eV of the Fermi level it is lowest (0.42) at −0.05 eV."]}, "run_times": {"this_property": ["Our DFT code, r²SCAN single point with density of states, 2 runs (7 atoms, 10×10×10 k-mesh, 18×18×18 k-mesh for the density of states): 66 s each on 16 vCPUs (AMD EPYC).", "Of these, the runs added for the analysis of the shells (methods run: r²SCAN) used 18 vCPU-minutes.", "Of these, the runs added for the analysis of the Fermi level (methods run: r²SCAN) used 18 vCPU-minutes.", "A calculation may also rest on runs that weren't added for it."]}}